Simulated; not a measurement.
{"formula": "CaNiGe", "space_group": "C2/m", "property": "orbital make-up of the electronic states", "method": {"name": "r²SCAN, with Löwdin's projections of the states", "program": "our DFT code", "known_error": "In our tests on 61 crystals, our DFT code and VASP agreed within 0.05 eV on a centre and 1 point on a share nine times in ten, but another choice of orbitals often changes a share by 10 to 60% of itself, and typically moves a centre by 0.1 eV, or by 0.3 for an early metal's d and 0.7 for a metal's p."}, "notes": ["Our DFT code projects the states on free atoms' orbitals, made orthogonal by Löwdin's method, and our own script averages over energy, so counts and shares are approximate.", "A shell's centre is the mean energy of the middle 80% of its filled states, over all its element's atoms, and its marks are the means around their 10% and 90% points. Its count includes its share of the bonds, so a formally empty shell has one too.", "Energies are from the Fermi level, and states are counted down to −12 eV, or −17 for Ge 4s and Ge 4p. A shell may have gaps between its marks, so its centre is a mean and needn't be a level. Weight in a distant band can pull a mark far out, and the centre too.", "Densities of states are of both spins, and are converged to about 5%, except beside narrow peaks and in dips. Those at the Fermi level are averaged over about 0.1 eV, so beside a steep edge they take in its tail.", "The rest of the states lies in shells that aren't named, such as most elements' outer s, or in no orbital, as between the atoms. Most metals' empty p shells aren't projected on, so their neighbours' counts and shares take in part of that weight.", "The empty d shell of Ca is projected on for the shares, and not for the counts.", "The d shell of Ca is wide enough to take in part of the neighbours' states, so its weight at the Fermi level can be too high."], "values": {"filled_shells": {"Ni 3d": {"electrons_per_atom": 9.0, "centre_eV": -2.14, "lower_mark_eV": -3.5, "upper_mark_eV": -1.1}, "Ge 4s": {"electrons_per_atom": 1.6, "centre_eV": -8.83, "lower_mark_eV": -10.0, "upper_mark_eV": -4.5}, "Ge 4p": {"electrons_per_atom": 3.6, "centre_eV": -2.83, "lower_mark_eV": -4.6, "upper_mark_eV": -0.8}}, "states_at_the_fermi_level_per_eV_per_atom": 0.48, "mean_states_per_eV_per_atom_in_ranges_from_the_fermi_level": {"−1.5 to 0 eV": 0.63, "−0.3 to 0 eV": 0.36, "0 to 0.3 eV": 0.53, "0 to 1.5 eV": 0.49}, "shares_at_the_fermi_level_percent": {"Ni 3d": 34, "Ge 4p": 32, "Ca 3d": 19, "Ge 4s": 2, "the rest": 12}, "states_at_the_fermi_level_per_eV_per_atom_of_its_element": {"Ca 3d": 0.28, "Ni 3d": 0.49, "Ge 4s": 0.034, "Ge 4p": 0.47}}, "structure": {"cell": {"a": 11.152, "b": 4.106, "c": 5.364, "beta": 103.74}, "sites": [["Ca", "4i", 0.1097, 0, 0.3089], ["Ni", "4i", 0.2025, 0, 0.8717], ["Ge", "4i", 0.3868, 0, 0.1987]], "relaxed_in": "r²SCAN", "starting_structure": "a calculated one from the Alexandria database"}, "ground_state": {"method": "r²SCAN", "program": "our DFT code", "energy_above_hull_meV_per_atom": 21, "magnetic_order": "none"}, "notes_on_the_results": {"notes": ["Within 1.5 eV of the Fermi level the density of states, per eV and atom and averaged over about 0.1 eV, is highest (1.40) at the lower end of that range. Within 1.5 eV of the Fermi level it is lowest (0.32) at −0.20 eV.", "The remaining notes are on the crystal's structure and ground state.", "The crystal lies 21 meV per atom above another structure of this formula, one from Alexandria in space group P2_1/c."]}, "run_times": {"this_property": ["Our DFT code, r²SCAN single point with density of states, 2 runs (6 atoms, 567 k-points, 3,757-point k-mesh for the density of states): 34 to 43 s each on 16 vCPUs (Intel Xeon).", "Of these, the runs added for the analysis of the shells (methods run: r²SCAN) used 9.1 vCPU-minutes.", "Of these, the runs added for the analysis of the Fermi level (methods run: r²SCAN) used 11 vCPU-minutes.", "A calculation may also rest on runs that weren't added for it."]}}